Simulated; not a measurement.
{"title": "The residual resistivity of TaC (rock salt) with Cu on sites of Ta, 12.0 for each 100 of all its sites, which is 24% of its Ta sites", "composition, at.%": {"Ta": 38.0, "C": 50.0, "Cu": 12.0}, "the perfect crystal": "TaC (rock salt), Fm-3m (225)", "series": ["The residual resistivity of TaC (rock salt) with Cu on sites of Ta", "The residual resistivity of TaC (rock salt) with defects, about 12 for each 100 of all the crystal's sites", "The residual resistivity of carbides with Cu on sites of the other element, about 12 for each 100 of all the crystal's sites"], "method": "The Kubo–Greenwood formula, summed by our own script on the levels and velocities of plane-wave PAW DFT in VASP 6.6.1, in r²SCAN, PBEsol and LDA, all on structures that PBEsol relaxed at 520 eV on 2×2×2 k-points. Each method has one self-consistent run on each cell, on 8 other inequivalent k-points, at 400 eV, with a Gaussian smearing of 0.1 eV and the PBE PAW datasets C, Cu and Ta. The runs have no spin, and no moments were tried. A periodic cell conducts perfectly by itself, so each one's conductivity, as a mean over directions, was summed with an added scattering rate η of 0.1 to 0.5 eV (a Lorentzian's half width), and fitted to 1/(ρ + aη) + cη. The result is the cells' mean ρ, and the extrapolation is our own. The atoms are at rest, so it leaves out phonons, as well as grain boundaries, surfaces, spin–orbit coupling and localisation beyond the cell.", "structures found by": "Three supercells of different shapes each had 104 Ta and 104 C sites. In each, 25 random Ta atoms were replaced by Cu. Each cell was shaken and relaxed on the learned potential PET-MAD, and PBEsol then relaxed its atoms and its cell. The disorder is frozen in, and wasn't annealed. We didn't calculate whether the crystal would hold so much, or would hold it in this form, so a real film may instead have other defects, clusters or a second phase.", "our tests": "We compared about 680 of our results with about 3 defects for each 100 sites, in PBEsol, with the dilute limit by another method and program, which they needn't match exactly. In hosts with ample carriers, about 530 defects with no spin gave a median of 0.99 times that limit, with four fifths between 0.78 and 1.22 times, and all between 0.3 and 2.5. Another 70 weak scatterers, whose limit is under 5 µΩ·cm, gave 0.8 to 2.3 times, and 34 that were run with spin 0.2 to 1.9. In semimetals and other hosts with few carriers, 46 gave 0.1 to 3.3 times. That leaves out the cases that we call unresolved and ten whose guests lay in another place, and no larger amount was compared. The functionals share these errors, so their spread is no bound on them.", "lab check": "This method narrowly passed its lab check on crystals. r²SCAN (or PBEsol, for three with moments) was off by a factor of 1.32 on average, where our limit for passing is 1.35, against the measured residual resistivities of 21 crystals with 2 to 26% of vacancies or solutes. It gave 0.6 to 1.3 times the measured value, but 3.5 times for one nitride whose perfect crystal is unstable. It put in the right order all ten pairs that differ only in amount, and whose measured values differ by over 20%. None had interstitials or exchanged atoms, and none was of NiAl, TiN, Ru, Mo, Rh or Ir.", "doubts": ["Some of these results are doubtful; see the notes after them."], "results": {"r²SCAN": {"the residual resistivity, in µΩ·cm": 137, "the same from each cell alone, µΩ·cm": [137, 149, 127], "the same from η of 0.2 to 0.6 eV, µΩ·cm": 138, "the same for the perfect crystal, which should give zero, µΩ·cm": 0.1, "states at the Fermi level, per eV and atom": 0.35, "the perfect crystal's states there": 0.31}, "PBEsol": {"the residual resistivity, in µΩ·cm": 132, "the same from each cell alone, µΩ·cm": [133, 142, 121], "the same from η of 0.2 to 0.6 eV, µΩ·cm": 133, "the same for the perfect crystal, which should give zero, µΩ·cm": 0.1, "states at the Fermi level, per eV and atom": 0.38, "the perfect crystal's states there": 0.32}, "LDA": {"the residual resistivity, in µΩ·cm": 133, "the same from each cell alone, µΩ·cm": [133, 142, 122], "the same from η of 0.2 to 0.6 eV, µΩ·cm": 133, "the same for the perfect crystal, which should give zero, µΩ·cm": 0.1, "states at the Fermi level, per eV and atom": 0.38, "the perfect crystal's states there": 0.32}}, "the methods' range, as % of their mean": 4, "the resistivity over the number of defects for each 100 of all the sites, µΩ·cm": {"r²SCAN": 11, "PBEsol": 11, "LDA": 11}, "each element's rough share of the states at the Fermi level within the atoms' spheres, in r²SCAN, %": {"Ta": 49, "C": 26, "Cu": 24}, "the relaxed cells, in PBEsol": {"density, g/cm³": 12.6, "the perfect crystal's density, g/cm³": 14.6, "swelling over the perfect crystal with as many sites, % by volume (unsure by 0.5 points or more)": -1.1, "the largest principal strain of any cell against the perfect crystal, at equal volumes, % (unsure by up to 2 points)": 0.7, "rms move of the atoms from their sites, Å": 0.12, "shortest and typical distance from an atom of the first element to the nearest of the second, Å": {"Cu–Cu": [2.67, 2.89], "Cu–Ta": [2.76, 2.94], "Cu–C": [1.95, 2.09], "Ta–Ta": [3.0, 3.08], "Ta–C": [2.05, 2.15], "C–C": [2.32, 3.06]}}, "the first cell": {"vectors, Å": [[6.616, -8.846, 6.65], [-11.059, -6.64, 0.024], [4.431, -6.613, -11.076]], "atoms, Å": [["C", -2.19, -17.69, -4.38], ["C", -2.2, -8.82, -8.84], ["C", 6.62, -15.54, -2.21], ["C", 8.83, -13.24, -2.26], ["C", -0.01, -17.67, -2.23], ["C", 2.24, -11.15, -6.64], ["C", 4.45, -8.79, -6.63], ["C", -4.42, -13.25, -6.61], ["C", 0.0, -15.46, -4.43], ["C", 2.15, -13.26, -4.44], ["C", 4.37, -10.95, -4.44], ["C", -4.46, -15.41, -4.38], ["C", 2.21, -15.46, -2.25], ["C", 4.76, -13.23, -2.55], ["C", 6.62, -10.97, -2.24], ["C", -2.24, -15.44, -2.19], ["C", -4.43, -8.86, -6.64], ["C", 4.45, -15.45, -0.06], ["C", 6.63, -13.24, 0.03], ["C", -2.24, -17.68, -0.02], ["C", -2.25, -11.02, -6.68], ["C", -0.06, -8.78, -6.6], ["C", 2.2, -6.53, -6.78], ["C", -6.66, -11.03, -6.65], ["C", -2.23, -13.19, -4.39], ["C", 0.02, -11.05, -4.36], ["C", 2.19, -8.85, -4.35], ["C", 4.4, -6.58, -4.44], ["C", -4.47, -11.04, -4.33], ["C", -0.05, -13.26, -2.21], ["C", 2.24, -11.09, -2.25], ["C", 4.4, -8.81, -2.22], ["C", -4.46, -13.23, -2.18], ["C", -0.07, -15.5, -0.01], ["C", 2.35, -13.31, 0.0], ["C", 4.43, -11.09, -0.05], ["C", -4.46, -15.47, 0.02], ["C", -4.43, -6.69, -4.4], ["C", 4.43, -13.28, 2.27], ["C", 6.62, -11.05, 2.18], ["C", -2.22, -15.48, 2.24], ["C", -2.22, -8.88, -4.41], ["C", 0.01, -6.63, -4.42], ["C", 2.21, -4.39, -4.44], ["C", -6.64, -8.84, -4.49], ["C", -2.22, -11.05, -2.15], ["C", 0.01, -8.85, -2.19], ["C", 2.2, -6.61, -2.15], ["C", -6.65, -11.04, -2.22], ["C", -2.25, -13.26, 0.04], ["C", 0.04, -11.08, 0.02], ["C", 2.22, -8.86, 0.01], ["C", 4.39, -6.61, 0.04], ["C", -4.4, -11.07, 0.04], ["C", 0.03, -13.3, 2.23], ["C", 2.24, -11.12, 2.16], ["C", 4.4, -8.86, 2.22], ["C", -4.45, -13.27, 2.27], ["C", -6.63, -6.79, -2.29], ["C", -4.38, -4.54, -2.24], ["C", 4.36, -11.09, 4.42], ["C", -4.44, -15.45, 4.46], ["C", -4.42, -8.87, -2.2], ["C", -2.2, -6.67, -2.19], ["C", 0.0, -4.41, -2.2], ["C", -8.81, -8.84, -2.24], ["C", -2.21, -8.86, 0.02], ["C", 0.01, -6.61, 0.03], ["C", 2.17, -4.42, -0.06], ["C", -6.6, -8.93, 0.06], ["C", -2.19, -11.07, 2.26], ["C", 0.02, -8.86, 2.25], ["C", 2.2, -6.65, 2.28], ["C", -6.64, -11.06, 2.22], ["C", -2.22, -13.28, 4.45], ["C", 0.02, -11.01, 4.44], ["C", 2.21, -8.73, 4.41], ["C", 4.38, -6.64, 4.5], ["C", 0.03, -17.66, -6.64], ["C", -6.62, -4.36, 0.03], ["C", 6.62, -17.75, -4.31], ["C", 8.87, -15.53, -4.45], ["C", 0.03, -19.89, -4.43], ["C", -4.46, -6.67, 0.01], ["C", -2.23, -4.43, 0.01], ["C", -0.04, -2.22, 0.11], ["C", -8.85, -6.64, 0.03], ["C", -4.45, -8.86, 2.24], ["C", -2.22, -6.64, 2.23], ["C", -0.02, -4.41, 2.27], ["C", -4.46, -15.41, -8.71], ["C", 2.22, -15.47, -6.61], ["C", 4.44, -13.23, -6.62], ["C", 6.61, -11.05, -6.43], ["C", -2.21, -15.44, -6.67], ["C", 2.21, -17.67, -4.42], ["C", 4.41, -15.49, -4.43], ["C", 6.41, -13.22, -4.18], ["C", -2.23, -13.26, -8.81], ["C", -0.01, -11.07, -8.86], ["C", 2.2, -8.83, -8.87], ["C", 4.43, -6.61, -8.88], ["C", -4.42, -11.04, -8.91], ["C", -0.02, -13.28, -6.63], ["Cu", 6.6, -15.42, -4.33], ["Cu", 8.91, -13.32, -4.4], ["Cu", -2.35, -17.74, -6.42], ["Cu", 4.31, -13.28, -4.52], ["Cu", 6.66, -11.02, -4.32], ["Cu", 6.75, -13.35, -2.21], ["Cu", -0.02, -10.98, -6.5], ["Cu", 2.0, -9.17, -6.41], ["Cu", -2.22, -15.45, -4.47], ["Cu", 2.16, -13.34, -2.12], ["Cu", 2.3, -15.33, -0.11], ["Cu", 4.5, -13.31, 0.12], ["Cu", -4.45, -11.07, -6.45], ["Cu", -2.14, -11.02, -4.56], ["Cu", 2.23, -6.76, -4.79], ["Cu", 0.16, -13.35, -0.04], ["Cu", -2.29, -6.62, -4.65], ["Cu", 0.14, -13.13, 4.47], ["Cu", 2.14, -10.76, 4.75], ["Cu", -6.64, -8.91, -2.05], ["Cu", -0.04, -2.16, -1.97], ["Cu", -6.74, -11.05, 0.03], ["Cu", 2.27, -4.2, 1.98], ["Cu", -8.62, -8.88, -0.17], ["Cu", -6.7, -6.41, -0.27], ["Ta", 6.66, -13.17, -6.31], ["Ta", 2.31, -19.87, -4.52], ["Ta", 4.51, -17.64, -4.42], ["Ta", -0.07, -13.26, -8.85], ["Ta", 2.15, -11.04, -8.83], ["Ta", 4.42, -8.83, -8.79], ["Ta", -0.09, -15.52, -6.64], ["Ta", 2.16, -13.28, -6.67], ["Ta", 4.41, -11.01, -6.6], ["Ta", -0.07, -17.64, -4.42], ["Ta", 2.27, -15.41, -4.4], ["Ta", 0.04, -19.9, -2.28], ["Ta", 2.23, -17.68, -2.2], ["Ta", 4.47, -15.38, -2.14], ["Ta", -4.38, -13.25, -8.83], ["Ta", -2.21, -11.07, -8.84], ["Ta", 0.0, -8.89, -8.72], ["Ta", 2.15, -6.63, -8.92], ["Ta", -4.3, -15.59, -6.5], ["Ta", -2.23, -13.16, -6.56], ["Ta", 4.42, -6.6, -6.66], ["Ta", -0.07, -13.26, -4.43], ["Ta", 2.18, -11.14, -4.44], ["Ta", 4.31, -8.73, -4.46], ["Ta", -2.27, -17.66, -2.28], ["Ta", -0.02, -15.41, -2.17], ["Ta", 4.43, -11.02, -2.31], ["Ta", 0.0, -17.7, -0.06], ["Ta", 6.6, -11.06, -0.07], ["Ta", -2.28, -8.91, -6.59], ["Ta", 0.03, -6.55, -6.55], ["Ta", 2.17, -4.36, -6.69], ["Ta", -4.37, -13.15, -4.42], ["Ta", -0.01, -8.82, -4.44], ["Ta", -4.46, -15.39, -2.26], ["Ta", -2.25, -13.23, -2.16], ["Ta", -0.02, -11.09, -2.17], ["Ta", 2.2, -8.78, -2.19], ["Ta", 4.37, -6.59, -2.21], ["Ta", -2.29, -15.45, 0.04], ["Ta", 2.25, -11.23, -0.1], ["Ta", 4.4, -8.85, 0.02], ["Ta", -2.24, -17.64, 2.19], ["Ta", 0.0, -15.47, 2.13], ["Ta", 2.24, -13.36, 2.18], ["Ta", 4.41, -11.09, 2.23], ["Ta", -6.7, -11.01, -4.45], ["Ta", -4.44, -8.87, -4.43], ["Ta", 0.01, -4.39, -4.36], ["Ta", -4.45, -11.03, -2.14], ["Ta", -2.17, -8.86, -2.21], ["Ta", 0.02, -6.65, -2.21], ["Ta", 2.22, -4.34, -2.21], ["Ta", -4.51, -13.23, 0.06], ["Ta", -2.13, -11.07, 0.09], ["Ta", 0.02, -8.81, 0.05], ["Ta", 2.21, -6.54, 0.08], ["Ta", -4.47, -15.49, 2.28], ["Ta", -2.19, -13.29, 2.26], ["Ta", 0.06, -11.13, 2.26], ["Ta", 2.22, -8.93, 2.21], ["Ta", 4.34, -6.54, 2.26], ["Ta", -2.12, -15.57, 4.45], ["Ta", 4.36, -8.95, 4.45], ["Ta", -4.47, -6.72, -2.19], ["Ta", -2.22, -4.46, -2.22], ["Ta", -4.47, -8.85, 0.04], ["Ta", -2.17, -6.65, 0.06], ["Ta", 0.02, -4.36, 0.04], ["Ta", -4.42, -11.06, 2.25], ["Ta", -2.18, -8.84, 2.25], ["Ta", 0.07, -6.58, 2.23], ["Ta", -4.54, -13.24, 4.48], ["Ta", -2.14, -11.06, 4.45], ["Ta", 0.08, -8.79, 4.45], ["Ta", -4.47, -4.5, -0.11], ["Ta", -2.31, -2.25, -0.08], ["Ta", 0.04, -0.07, -0.03], ["Ta", -6.73, -8.93, 2.11]]}, "notes_on_the_results": {"doubts": ["A relaxation stopped early, with forces of up to 0.45 eV/Å and pressures of up to 0.4 GPa."]}, "run_times": ["relaxations with the learned potential PET-MAD, and not DFT, 4 runs (208 atoms): 41 to 82 s each on 4 vCPUs (AMD EPYC, Intel Xeon).", "PBEsol relaxation, in VASP, 11 runs (208 atoms): 468 to 4,957 s each on 32 vCPUs (AMD EPYC, Intel Xeon).", "r²SCAN single point with optical matrix elements, in VASP, 6 runs (208 atoms): 1,004 to 3,456 s each on 32 vCPUs (AMD EPYC, Intel Xeon).", "PBEsol single point with optical matrix elements, in VASP, 6 runs (208 atoms): 798 to 3,137 s each on 32 vCPUs (AMD EPYC).", "LDA single point with optical matrix elements, in VASP, 6 runs (208 atoms): 655 to 2,789 s each on 32 vCPUs (AMD EPYC, Intel Xeon)."]}